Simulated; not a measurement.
{"formula": "NbRhGe", "space_group": "F-43m", "property": "point defect", "of": {"defect": "Ga on Ge's site"}, "method": {"name": "HSE06 supercell at one k-point, with the atoms held where r²SCAN left them after a search in PBEsol, and corrected for its size", "program": "VASP 6.6.1, with our DFT code for the band gap and the permittivities, and pydefect 0.10.1 for the correction"}, "notes": ["Charges from +1 to −1 were calculated, in a supercell of 48 atoms whose images lie 10.3 Å apart. There, at one mean-value k-point, away from Γ, VASP relaxed eight defect structures with PBEsol, and then, with r²SCAN, the best at each charge that the defect held. A relaxation stops, often at its first step in the second functional, once it is predicted to gain under 4 meV more in the first or 8 meV in the second, and that gain is counted. One that runs out of steps may have up to 50 meV left. The size correction (after Kumagai and Oba) uses a static permittivity of 29.", "Only the nearest neighbours are listed, so longer bonds may be left out.", "The remaining notes are on the crystal's structure and ground state.", "In an intermetallic compound, boride, carbide or silicide of a transition metal, the gap in r²SCAN can be too wide as well as too narrow."], "caution": "Some of these results are doubtful; see the notes after them.", "structure": {"cell": {"a": 5.94}, "sites": [["Nb", "4a", 0, 0, 0], ["Rh", "4c", 0.25, 0.25, 0.25], ["Ge", "4b", 0.5, 0.5, 0.5]], "relaxed_in": "r²SCAN", "starting_structure": "a guess, made by putting other elements into a known structure and scaling its cell"}, "values": {"host_band_gap_eV": 1.34, "stable_charges": [0, -1], "transition_levels": [{"charges": "0/-1", "above_valence_band_eV": null, "below_conduction_band_eV": null}]}, "ground_state": {"method": "r²SCAN", "program": "our DFT code", "energy_above_hull_meV_per_atom": 7, "magnetic_order": "none"}, "notes_on_the_results": {"notes": ["VASP then ran HSE06 on two of the defect's structures and on the perfect cell, with the atoms held. Those are the states that were stable in r²SCAN or might become so, and the hybrid hasn't tested any other charge. The valence-band top is the perfect cell's highest level, moved by r²SCAN's step from its k-point to the true top, and the gap of 1.3 eV is HSE06's by our DFT code.", "A carrier is widely spread in the hybrid. In so small a cell its exchange with itself and the size correction then make its level too deep, so that isn't settled. In our tests such acceptors came out 0.15 to 0.35 eV deeper than measured.", "As the Fermi level rises through the gap, the defect's charge goes from 0 to −1. (0/−1) isn't settled, and came out 0.19 eV above the valence-band top and 1.15 eV below the conduction-band bottom. No positive state was found to be stable in the gap.", "Counting from the valence-band top, the study from r²SCAN's energies, in the same gap, has (0/−1) shallow, under 0.01 eV from the valence-band top by a hydrogen-like model.", "At a charge of −1, it has 4 Rh at 2.60 Å and 6 Nb at 2.95 Å, where Ge had 4 Rh at 2.57 Å and 6 Nb at 2.97 Å. At a charge of 0, with one unpaired electron and 44% of the atoms' spin on five Nb and one Ga, it has 4 Rh at 2.60 Å and 6 Nb at 2.95 to 2.98 Å, where Ge had 4 Rh at 2.57 Å and 6 Nb at 2.97 Å.", "At a charge of 0 a carrier has a wide orbital, which in so small a cell gains up to 0.16 eV too much by exchange with itself, so it may be bound that much less.", "The remaining notes are on the crystal's structure and ground state.", "The crystal lies 7 meV per atom above another structure of this formula, one from the Materials Project in space group Pnma."], "on_the_method": {"known_error": "Only two deep acceptors' levels were checked, which were 0.06 and 0.13 eV deeper than measured."}}, "run_times": {"this_property": ["Our DFT code, r²SCAN single point (3 atoms, 6×6×6 k-mesh): 5 s on 4 vCPUs (Intel Xeon).", "Our DFT code, HSE06 single point with band energies (3 atoms, 7×7×7 k-mesh, bands at 3 k-points): 23 s on 16 vCPUs (Intel Xeon).", "Our DFT code, r²SCAN single point with band energies (3 atoms, 7×7×7 k-mesh, bands at 4 k-points): 6 s on 4 vCPUs (Intel Xeon).", "Our DFT code, r²SCAN DFPT Γ-point phonons, permittivity and Born charges with their ground state (3 atoms, 432 k-points, 1,024-point k-mesh for the density and further k-points of its own for the field's response): 32 s on 4 vCPUs (Intel Xeon).", "pydefect, finite-size charge corrections, 8 runs: 1 to 3 s each on 4 vCPUs (AMD EPYC), summing to 16 s.", "Its runs, timed or not, include those on the perfect crystal, and the semilocal search for the defect's structures."]}}